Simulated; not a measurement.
{"formula": "TiN", "space_group": "Fm-3m", "property": "dilute substitutional solute", "of": {"solute": "Ga"}, "method": {"name": "r²SCAN supercell, relaxed in a fixed cell and corrected for its strain", "program": "dft", "known_error": "In pure non-magnetic metals, plain r²SCAN missed 22 measured heats of solution by 0.13 eV on average and up to 0.5, 32 changes of volume by 0.6 Å³ and up to 3.8, with transition metals' the worst, and 18 bindings with a vacancy by 0.07 eV and up to 0.2, and all three heats at saturation were 0.3 to 0.7 eV too high; no compound was checked."}, "notes": ["One atom of Ga took the place of one of Ti or N in a supercell of 72 atoms that repeats every 9.5 Å, and the atoms were relaxed in the fixed cell. Each of two unlike sites was calculated.", "No site between the atoms was calculated. Each relaxation kept its starting symmetry, so a lower form with less would have been missed. Zero-point motion and the entropy of vibrations are left out."], "values": {"replaces": "Ti", "heat_of_solution_from_its_element_eV": 1.47, "chemical_potential_of_the_replaced_atom_for_that_heat_from_its_element_eV": -2.86, "heat_of_solution_at_saturation_eV": 1.75, "change_of_volume_Å3_per_solute_atom": 0.4, "strongest_binding_with_a_neighbouring_vacancy_that_is_not_rare_at_that_chemical_potential_eV": -0.01, "that_vacancy_is_of": "Ti"}, "structure": {"cell": {"a": 4.232}, "sites": [["Ti", "4a", 0, 0, 0], ["N", "4b", 0.5, 0.5, 0.5]], "relaxed_in": "r²SCAN", "starting_structure": "a measured one from the Crystallography Open Database"}, "ground_state": {"method": "r²SCAN", "program": "dft", "energy_above_hull_meV_per_atom": 0, "magnetic_order": "none"}, "notes_on_the_results": {"notes": ["Its heat of solution on Ti is 1.47 eV, counted from α-Ga (space group Cmce). That is for the growth of the host that favours the solute most, with a chemical potential, counted from the element at 0 K, of −2.86 eV for Ti, in equilibrium with N₂ gas at 1000 K and 1 bar. It would be 4.65 eV on N, in the growth that favours each. So those differences aren't site preferences. In a growth in which the host is poorest in Ti, the Ga prefers the site of Ti to that of N by 5.07 eV. In a growth in which the host is poorest in N, the Ga prefers the site of Ti to that of N by 1.29 eV. At saturation the heat on Ti is 1.75 eV, with chemical potentials, counted from the elements at 0 K, of −0.28 eV for Ga and −2.86 eV for Ti, in equilibrium with solid GaN from the Materials Project. The higher that is, the less dissolves.", "Relaxing moves the nearest atoms: 6 N by 0.03 Å inwards on average. By the cell's stress and the host's bulk modulus, each atom of Ga would swell the crystal by 0.4 Å³, or 5% of a mean atom's volume. No moment was put on the solute.", "Its binding energy with a vacancy of Ti at 2.99 Å is −0.01 eV, which is too little to tell from none. There the Ga, which is on Ti, moves 0.19 Å towards the empty site. With other neighbours it is 0.30 eV for N at 2.12 Å. Each is counted from the solute and the vacancy in cells of their own, with every cell corrected for its strain. A lone vacancy takes 0.17 eV on Ti and 2.02 eV on N, in the growth for which the heat of solution is given. A kind that takes over 0.3 eV more than the cheapest is rare, and its binding doesn't count."]}, "run_times": {"this_property": ["Choice of a supercell: 6 s on 16 vCPUs (Intel Xeon).", "r²SCAN single point, 3 runs (2 atoms, 7,776 k-points): 40 to 46 s each on 4 vCPUs (Intel Xeon), summing to 2.1 min.", "r²SCAN single point, 12 runs: from 24 s (72 atoms, 3×3×3 k-mesh, spin-polarised) to 5.0 min (71 atoms, 6×6×6 k-mesh) on 16 vCPUs (AMD EPYC), summing to 19 min.", "r²SCAN relaxation in a fixed cell, 12 runs (3×3×3 k-mesh): from 18 s (72 atoms, 4 steps) to 2.0 min (72 atoms, 5 steps) on 16 vCPUs (AMD EPYC), summing to 9.0 min.", "Together these used 7.6 vCPU-hours.", "Its runs, timed or not, include those on the perfect crystal, but not any shared ones behind its elements' energies and its competing phases."]}}